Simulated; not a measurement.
{"formula": "KMnPuS3", "space_group": "Cmcm", "property": "band gap", "method": {"name": "HSE06, without phonons or spin–orbit coupling", "program": "dft", "known_error": "We have no test on such magnets, and in our tests on four magnetic dioxides of actinides HSE06 missed the measured gap by 0.3 eV on average."}, "notes": ["Whether the gap is direct is judged in the zone of the magnetic cell, which is twice as large as the crystal's primitive cell and folds its bands.", "Excitations within a partly filled d shell can absorb light far below this gap.", "Spin–orbit coupling, which is left out, splits a partly filled f shell, and may change this gap markedly.", "The remaining notes are on the crystal's structure and ground state.", "A partly filled 5f shell has several states in r²SCAN, and a calculation can end in one that is up to 0.1 eV per atom above the lowest, with another gap and another ranking of the magnetic orders.", "r²SCAN puts the filled 5f levels of plutonium too high and the empty ones too low, so the real gap may be much wider than r²SCAN's.", "r²SCAN+rVV10 can choose the wrong magnetic order, or give one to a crystal that really has none."], "caution": "The crystal's structure or ground state is in some doubt; see the notes after the results.", "structure": {"cell": {"a": 4.095, "b": 13.695, "c": 10.856}, "sites": [["K", "4c", 0, 0.2564, 0.25], ["Mn", "4c", 0, 0.5349, 0.25], ["Pu", "4a", 0, 0, 0], ["S", "4c", 0, 0.9388, 0.25], ["S", "8f", 0, 0.3727, 0.5685]], "relaxed_in": "r²SCAN+rVV10", "starting_structure": "a calculated one from the Alexandria database"}, "values": {"band_gap_eV": 2.6, "gap_type": "indirect, but nearly direct", "least_direct_gap_eV": 2.62, "band_gap_with_spin_orbit_eV": null}, "ground_state": {"method": "r²SCAN+rVV10", "program": "dft", "energy_above_hull_meV_per_atom": 33, "band_gap_eV": 0.74, "band_gap_with_spin_orbit_eV": 0.61, "magnetic_order": "antiferromagnetic"}, "notes_on_the_results": {"notes": ["HSE06 with spin–orbit coupling isn't set up here for magnets. The change that the coupling makes in r²SCAN+rVV10 would leave a gap of 2.47 eV, but what it does to this partly filled shell there needn't hold in HSE06.", "The remaining notes are on the crystal's structure and ground state.", "The ground state's moments on plutonium are the spins alone, without the orbital moments that spin–orbit coupling brings. The real moments on plutonium, and their order, may be quite different, or they may vanish."]}, "run_times": {"this_property": ["HSE06 single point with band energies, 2 runs (24 atoms, 12 k-points, bands at 7 k-points, spin-polarised): 19 to 26 min each on 32 vCPUs (Intel Xeon).", "PBEsol+U single point, 2 runs (24 atoms, 4 k-points, spin-polarised): 29 s to 7.9 min each on 4 vCPUs (Intel Xeon).", "PBEsol+U search for the lowest filling of the orbitals (24 atoms, 4 k-points, spin-polarised, light settings): 8.0 min on 4 vCPUs (Intel Xeon).", "Together these used 25 vCPU-hours."]}}